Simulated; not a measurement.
{"material": "amorphous Si₉₀Al₁₀ oxide", "nominal_atomic_percent": {"Al": 3.39, "O": 66.1, "Si": 30.51}, "how_its_cells_were_made": "The learned potential PET-MAD-S 1.6 cooled 6 melts of about 100 atoms (starting temperature 3900 to 4500 K) at 85 to 99 K/ps, with its pressure corrected to DFT's, to 45% of their starting temperature, and then to 300 K in a few ps. VASP, in r²SCAN+rVV10 without spin, then relaxed each glass's atoms and volume at 0 K. Springs kept the hot anions from pairing. So fast a quench leaves more disorder than a real glass has, and the composition may really crystallise or unmix.", "cells": 6, "density": {"method": "The volume that VASP's r²SCAN+rVV10 gave after the learned potential's quench.", "known_error": "It was 4% from the measured density (root mean square) in 45 oxide glasses and dense films.", "g_per_cm3": 2.28}, "thermal_conductivity": {"method": "Calculated by the harmonic theory of Allen and Feldman, in r²SCAN+rVV10 without spin, by our plane-wave PAW DFT code. That relaxed each cell's atoms again at its volume, to 0.003 eV/Å, and found its force constants by perturbation theory, at 500 eV and Γ. They were interpolated to 4×4×4 wavevectors, with the long-ranged forces of the Born charges. A mode's diffusivity sums its couplings to the others by the heat flux, and we gave that sum's delta function a Gaussian's standard deviation of 1.5 meV, which is four spacings of the lower half of the modes. The modes have Bose–Einstein statistics, and the structure is frozen at every temperature. Anharmonicity, the long free paths of sound waves, any electrons' heat and a film's interfaces are left out.", "known_error": "It usually reads low, and it failed its check on films. For about 55 bulk oxide glasses at room temperature, it gave a median 0.8 of the measured value, and 0.65 to 1.1 for eight in ten. About a quarter of those were measured as diffusivities, which we multiplied by our own heat capacities. For 19 oxide and nitride films the median was 0.8 too, but that range was 0.5 to 1.6, and it predicted the changes between one laboratory's films no better than assuming none. In–Zn and In–Ga–Zn oxides read 0.45 to 0.75, and no oxide of Hf or Zr could be checked. Other temperatures are nearly unchecked, and the cold values can be much lower still, as Si₃N₄'s was at 100 K.", "numerical_tests": "In tests on three to fourteen oxide cells each, other k-points, a higher cutoff or HSE06 moved the value at 300 K by under 2%. Twice the atoms moved Al₂O₃'s by 2%, and SiO₂'s by −1 ± 8%. VASP's force constants, with our own sum, agreed within 3% in two cells.", "at_300_k_w_per_m_k": 0.934, "its_standard_error_over_the_cells": 0.01, "by_cell_at_300_k_w_per_m_k": {"1": 0.891, "2": 0.938, "3": 0.975, "4": 0.904, "5": 0.933, "6": 0.963}, "thermal_diffusivity_at_300_k_mm2_per_s": 0.556, "by_temperature_w_per_m_k": {"100 K": 0.455, "150 K": 0.639, "200 K": 0.768, "250 K": 0.862, "300 K": 0.934, "400 K": 1.03, "500 K": 1.1, "600 K": 1.14}}, "minimum_thermal_conductivity": {"method": "Cahill and Pohl's formula, for comparison, with the speeds of sound from Voigt's averages of VASP's r²SCAN+rVV10 elastic constants. For those a learned potential proposed how the ions follow a strain.", "known_error": "For about 75 oxides and nitrides, the value at 300 K was a median 1.0 times the measured one, and 0.7 to 1.6 for eight in ten. Such cells' Young's moduli average about a fifth under the measured ones, so the speeds are probably a tenth low.", "longitudinal_and_transverse_speeds_km_per_s": [5.87, 3.55], "at_300_k_w_per_m_k": 1.0, "at_high_temperature_w_per_m_k": 1.2}, "thermodynamics": {"method": "Our harmonic sums over the same r²SCAN+rVV10 modes of our DFT code, at constant volume.", "known_error": "They weren't checked against measurements. They leave out anharmonicity, expansion, the glass transition and the configurational entropy.", "heat_capacity_j_per_g_k": {"100 K": 0.258, "150 K": 0.409, "200 K": 0.537, "250 K": 0.646, "300 K": 0.737, "400 K": 0.877, "500 K": 0.973, "600 K": 1.04}, "vibrational_entropy_at_300_k_j_per_k_and_mole_of_atoms": 13.9, "zero_point_energy_mev_per_atom": 104.0}, "vibrations": {"method": "Our sums over the same harmonic r²SCAN+rVV10 modes and Allen–Feldman diffusivities of our DFT code, with the cells pooled. A participation ratio is 1 where all atoms share a mode's energy equally.", "known_error": "They weren't checked against measurements. In four cells of various glasses, VASP's wavenumbers agreed within about 5 cm⁻¹ (root mean square). So small a cell describes the lowest band poorly, and overstates a localised mode's participation ratio.", "columns": ["per cent of the modes", "their mean diffusivity in mm²/s", "per cent of the conductivity at 300 K", "their mean participation ratio at Γ", "per cent of the infrared intensity at Γ, by the Born charges of every cell"], "by_wavenumber_per_cm": {"0 to 100": [5.7, 0.98, 16.7, 0.5, 0.0], "100 to 200": [11.3, 0.835, 27.5, 0.51, 0.3], "200 to 300": [11.8, 0.652, 20.8, 0.49, 0.9], "300 to 400": [13.5, 0.479, 15.6, 0.49, 3.9], "400 to 500": [11.8, 0.336, 8.4, 0.46, 10.7], "500 to 600": [5.3, 0.293, 2.7, 0.41, 2.9], "600 to 700": [5.2, 0.374, 2.8, 0.37, 3.1], "700 to 800": [6.7, 0.332, 2.5, 0.31, 5.3], "800 to 900": [7.3, 0.19, 1.3, 0.25, 6.5], "900 to 1000": [3.1, 0.052, 0.1, 0.07, 11.2], "1000 to 1100": [8.5, 0.164, 0.7, 0.2, 37.8], "1100 to 1200": [7.0, 0.277, 0.7, 0.22, 13.8], "1200 to 1300": [2.7, 0.247, 0.2, 0.1, 3.7]}}, "dielectric_response": {"method": "Perturbation theory in r²SCAN+rVV10 by our DFT code, on a shifted 2×2×2 mesh, with the ions' part from the harmonic modes at Γ. One soft mode can dominate that part in a cell, so these are medians over every cell.", "known_error": "These weren't themselves checked against measurements. In 356 oxide cells both constants were a median 2% above those of a method in VASP, whose static constant erred by about 25% against measured oxides. That one was 1.6 to 1.8 times too high for five of nine films with much La or Zr, and only 0.4 to 0.6 of the four highest measured constants, those of Nb₂O₅, SrTa₂O₆, LaLuO₃ and a bismuth borate.", "electronic_dielectric_constant": 2.18, "static_dielectric_constant": 4.0, "mean_born_charges_e": {"Al": 2.59, "O": -1.6, "Si": 3.19}}, "run_times": ["r²SCAN+rVV10 relaxation, perturbation theory with a field and Allen–Feldman sums in our DFT code, 6 runs (98 to 103 atoms): 344 to 499 s each on 16 vCPUs (AMD EPYC)."]}